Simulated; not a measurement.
{"formula": "SrSO4", "space_group": "Pnma", "property": "the elastic constants, and the bulk, shear and Young's moduli", "method": {"name": "small strains, starting from the crystal as relaxed in r²SCAN+D4", "program": "our DFT code", "run_in": "r²SCAN+D4", "as_run": ["Our DFT code strained the relaxed crystal, in r²SCAN+D4."], "in_general": "The cell is strained slightly along each independent direction, its atoms are relaxed, and the elastic constants are read from the stresses, in the ground state's own method and magnetic order. The moduli are Hill's means for a dense polycrystal at 0 K. They say how a perfect crystal gives at first, and nothing of when it yields or breaks. Our DFT code, VASP or ABINIT gives the forces and stresses, and our own scripts fit the constants to them. Outside our DFT code they also relax the atoms, and they correct VASP's stress for its cutoff."}, "notes": ["Our DFT code strained the relaxed crystal, in r²SCAN+D4."], "caution": "Some of these results are doubtful; see the notes after them.", "structure": {"cell": {"a": 8.331, "b": 5.327, "c": 6.858}, "sites": [["Sr", "4c", 0.1835, 0.25, 0.1574], ["S", "4c", 0.0634, 0.25, 0.6845], ["O", "4c", 0.1966, 0.25, 0.5425], ["O", "4c", 0.406, 0.25, 0.9102], ["O", "8d", 0.0784, 0.024, 0.8112]], "relaxed_in": "r²SCAN+D4", "starting_structure": "a measured one from the Crystallography Open Database"}, "values": {"bulk_modulus_in_GPa": null, "shear_modulus_in_GPa": null, "Young's_modulus_in_GPa": null}, "notes_on_the_results": {"notes": ["Stiffness: a strain of about 1% moves atoms by up to 0.15 Å, too far for the stresses to be taken as linear in it, so there are no reliable elastic constants. The crystal is very soft along that motion, or unstable. Atoms of the site O2 move furthest, one of them roughly along [02−1], under the strain ε₁ = +1%, ε₄ = +1.5% (x along a and y in the plane of a and b).", "A linear fit to the stresses all the same gives, in GPa, C₁₁ = 115, C₁₂ = 52.1, C₁₃ = 50.6, C₂₂ = 104, C₂₃ = 37.8, C₃₃ = 132, C₄₄ = 2.8, C₅₅ = 44.4, C₆₆ = 27.9 (atoms relaxed under strains of about 1%, x along a and y in the plane of a and b). Hill's mean of those gives a bulk modulus of 69.9 GPa and a shear modulus of 19.8 GPa. These numbers may be far off, and don't count as results."]}, "run_times": {"this_calculation": ["Our DFT code, r²SCAN+D4 relaxation in a fixed cell for the elastic constants, 7 runs (24 atoms, 72 k-points): from 9 s (2 steps) to 3.1 min (12 steps) on 16 vCPUs, summing to 10 min."]}}